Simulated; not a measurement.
{"formula": "BaCa3Au4", "space_group": "P4/mmm", "property": "relaxed structure and formation energy", "method": {"name": "r²SCAN", "program": "dft", "known_error": "On alloys and other crystals with few anions or none in our tests, it missed measured formation enthalpies by 0.05 eV per atom and volumes by 1.5% on average. Its competing phases and elements may have used any of our builds. Put on one zero, their energies agreed within 0.13 meV per atom in nine of ten, but about one magnetic run in fifty ended in another state."}, "notes": ["A learned potential took the relaxation's first steps, and DFT finished it. No distortion of lower symmetry was looked for, except any that an order of spins or orbitals brings, so the crystal may be unstable against one.", "The values with spin–orbit coupling rest on a further run, with no atom moved. All the others leave it out.", "The hull is built from a list of measured and predicted phases of these elements, in the same method. Most of those were relaxed by a learned potential and then loosely by DFT, which in a few left the potential's cell as it was.", "In our tests the cohesive energies of 22 transition metals missed by 0.4 eV per atom on average, and a compound carries its elements' errors in proportion.", "The states at the Fermi level are averaged over about 0.1 eV.", "A label such as Ca1 counts that element's sites, in the structure's order.", "The formation energy is relative to bcc Ba, fcc Ca and fcc Au.", "Our list of phases has no other structure of this formula, so none was compared."], "structure": {"cell": {"a": 5.291, "c": 7.336}, "sites": [["Ba", "1a", 0, 0, 0], ["Ca", "1b", 0, 0, 0.5], ["Ca", "1c", 0.5, 0.5, 0], ["Ca", "1d", 0.5, 0.5, 0.5], ["Au", "4i", 0, 0.5, 0.2778]], "relaxed_in": "r²SCAN", "before_relaxation": {"source": "a calculated one from the Alexandria database", "space_group": "P4/mmm", "cell": {"a": 5.319, "c": 7.454}, "sites": [["Ba", "1a", 0, 0, 0], ["Ca", "1b", 0, 0, 0.5], ["Ca", "1c", 0.5, 0.5, 0], ["Ca", "1d", 0.5, 0.5, 0.5], ["Au", "4i", 0, 0.5, 0.2766]]}}, "values": {"formation_energy_eV_per_atom": -0.765, "energy_above_hull_meV_per_atom": 72, "cohesive_energy_eV_per_atom": 3.51, "band_gap_eV": 0.0, "states_at_fermi_level_per_eV_per_atom": 0.65, "unenhanced_sommerfeld_coefficient_mJ_per_K2_per_mol_of_atoms": 1.53, "density_g_per_cm3": 8.45, "volume_Å3_per_atom": 25.67, "magnetic_order": "none", "formation_energy_with_spin_orbit_eV_per_atom": -0.758, "band_gap_with_spin_orbit_eV": 0.0, "states_at_fermi_level_with_spin_orbit_per_eV_per_atom": 0.66, "dimensions_of_bonding": 3, "is_polar": false, "nearest_neighbours_Å": {"Ca–Au": 3.11, "Ba–Au": 3.34}, "neighbours": {"Ba": "8 Au at 3.34 Å and 6 Ca (2 at 3.67 and 4 at 3.74 Å)", "Ca1": "8 Au at 3.11 Å and 2 Ba at 3.67 Å", "Ca2": "8 Au at 3.34 Å, 2 Ca at 3.67 Å and 4 Ba at 3.74 Å", "Ca3": "8 Au at 3.11 Å and 6 Ca (2 at 3.67 and 4 at 3.74 Å)", "Au": "6 Ca (4 at 3.11 and 2 at 3.34 Å), 1 Au at 3.26 Å and 2 Ba at 3.34 Å"}, "lowest_mixture_of_other_formulas": [{"formula": "CaAu", "space_group": "P2_1/m", "share_of_atoms": 0.75, "formation_energy_eV_per_atom": -0.853, "structure_is_by_analogy": true}, {"formula": "BaAu", "space_group": "Pnma", "share_of_atoms": 0.25, "formation_energy_eV_per_atom": -0.789, "structure_is_from": "the Materials Project"}], "energy_above_that_mixture_meV_per_atom": 72}, "notes_on_the_results": {"notes": ["No lower state came from starting with parallel or opposed spins."]}, "run_times": {"relaxation_and_ground_state": ["The learned potential PET-MAD, first guess at the structure, which DFT may not use (8 atoms): 14 s on 4 vCPUs (AMD EPYC).", "r²SCAN single point, 10 runs (8 atoms): from 8 s (150 k-points, light settings) to 29 s (150 k-points, spin-polarised, light settings) on 4 vCPUs (Intel Xeon), summing to 2.5 min.", "r²SCAN single point, 2 runs (16 atoms, 96 k-points, spin-polarised, light settings): 16 to 26 s each on 16 vCPUs (Intel Xeon).", "r²SCAN relaxation (8 atoms, 245 k-points, 5 steps): 12 s on 16 vCPUs (Intel Xeon).", "r²SCAN single point with band energies (8 atoms, 216 k-points, bands at 123 k-points): 16 s on 16 vCPUs (Intel Xeon).", "r²SCAN single point with density of states (8 atoms, 108 k-points, 864-point k-mesh for the density of states): 21 s on 4 vCPUs (Intel Xeon).", "r²SCAN+SOC single point with density of states (8 atoms, 108 k-points, 864-point k-mesh for the density of states): 29 s on 16 vCPUs (Intel Xeon).", "Together these used 39 vCPU-minutes."]}}